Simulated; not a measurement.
{"formula": "Tb2SnS5", "space_group": "Pbam", "property": "elastic stiffness", "method": {"name": "r²SCAN, from the stresses under strains of about 1% with the atoms relaxed, at 0 K", "program": "our DFT code", "known_error": "In our tests of r²SCAN on semiconductors and insulators without moments, the bulk modulus was typically 6% from the measured one (167 crystals), and the shear modulus 4%, mostly too high (57)."}, "notes": ["The constants are the independent ones, in Voigt's notation, with x along a and y in the plane of a and b.", "The first three moduli are a polycrystal's, as Hill's means of Reuss's and Voigt's bounds, and they give the sound speeds and the Debye temperature. The hydrostatic bulk modulus is a single crystal's, in the limit of zero pressure. The minimum conductivity is Cahill's estimate of what vibrations alone would carry in the same solid fully disordered, at high temperature, and isn't the crystal's.", "An elastically stable crystal can still have unstable vibrations.", "With 4f held in the core, any softening from those electrons' order or their response to a strain is left out. In our tests on 19 such crystals of trivalent lanthanides, eight of them elements, the bulk modulus was typically 4% from the measured one.", "The values leave out spin–orbit coupling.", "The remaining notes are on the crystal's structure and ground state.", "Tb is calculated as trivalent, with its 4f electrons held in the core, so their moment and levels are left out. Its PAW file is pslibrary's, regenerated with an added f projector that was set by agreement with VASP.", "The ground state's values with spin–orbit coupling are our DFT code's without it, plus the changes that VASP finds in r²SCAN, since our DFT code can't add it with our PAW files that hold 4f electrons in the core."], "caution": "The crystal's structure or ground state is in some doubt; see the notes after the results.", "values": {"bulk_modulus_GPa": 85.4, "shear_modulus_GPa": 48.5, "young_modulus_GPa": 122, "poisson_ratio": 0.26, "elastically_stable": true, "elastic_constants_GPa": {"C11": 130, "C12": 49.5, "C13": 46.0, "C22": 158, "C23": 65.6, "C33": 167, "C44": 57.9, "C55": 43.9, "C66": 44.5}, "density_g_per_cm3": 5.91, "hydrostatic_bulk_modulus_GPa": 84.5, "bulk_modulus_bounds_GPa": [84.5, 86.4], "shear_modulus_bounds_GPa": [48.1, 48.9], "universal_anisotropy_index": 0.1, "bulk_over_shear_modulus": 1.76, "young_moduli_along_x_y_z_GPa": [110, 124, 134], "linear_compressibilities_along_x_y_z_per_TPa": [5.29, 3.34, 3.22], "longitudinal_sound_speed_km_per_s": 5.04, "transverse_sound_speed_km_per_s": 2.86, "mean_sound_speed_km_per_s": 3.18, "debye_temperature_K": 344, "minimum_lattice_thermal_conductivity_W_per_m_K": 0.79}, "measured": ["Measured: density 6.002 g/cm³ (orthorhombic, from X-ray cell)."], "structure": {"cell": {"a": 7.758, "b": 11.346, "c": 3.809}, "sites": [["Tb", "4g", 0.0277, 0.3268, 0], ["Sn", "2b", 0, 0, 0.5], ["S", "2d", 0, 0.5, 0.5], ["S", "4g", 0.1686, 0.0964, 0], ["S", "4h", 0.1765, 0.806, 0.5]], "relaxed_in": "r²SCAN", "starting_structure": "a measured one from the Crystallography Open Database"}, "ground_state": {"method": "r²SCAN", "program": "our DFT code", "energy_above_hull_meV_per_atom": 8, "magnetic_order_without_4f_moments": "none"}, "notes_on_the_results": {"notes": ["The remaining notes are on the crystal's structure and ground state.", "In r²SCAN, a gap as narrow as this crystal's is often half the real one, or less."]}, "run_times": {"this_property": ["Our DFT code, r²SCAN relaxation in a fixed cell for the elastic constants, 7 runs (16 atoms, 162 k-points): from 22 s (3 steps) to 43 s (4 steps) on 16 vCPUs (AMD EPYC), summing to 3.6 min."]}}